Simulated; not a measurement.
{"material": "amorphous Dy₁O₀.₉₁N₀.₃₉ on GaN", "family": "amorphous insulators on GaN and silicon carbide", "design": {"channel": "GaN", "host": "Dy", "guest": null, "share": 0.3, "nitrogen": 0.3}, "what": "one cell of amorphous Dy₁O₀.₉₁N₀.₃₉", "formula": "Dy43N17O39", "method": "Quenched from the melt with the learned potential PET-MAD, which also gave the vibrations, and relaxed with its cell in r²SCAN (our DFT code). The gap with vibrations is from one snapshot, so its difference from the gap at rest is noisy. A gap is at Γ. It passes over one filled level for every 20 anions, and up to as many empty ones that are spread over fewer than ten atoms. The optical permittivity is from r²SCAN in VASP.", "check_against_measurements": {"summary": "Barriers for holes were compared with 18 photoemission values from three groups, mostly of simple oxides on GaN. A change of insulator within one group's values was 0.63 eV off, against 1.03 eV for predicting no change, but among the metal oxides alone it was hardly better than predicting no change. Barriers for electrons failed the same check (1.6 eV off, no better than no change), and oxynitrides, the interface's own dipole and the other properties are unchecked.", "properties": {"barrier for holes": {"bar": "missed, with an error in a change of 0.63 eV, where 0.5 was allowed and predicting no change gives 1.03", "least_change_taken_as_resolved": "0.65 eV"}}, "failed": {"barrier for electrons": "an error in a change of 1.63 eV, against a bar of 0.50 and 1.60 for predicting no change"}}, "known_limit": "Against 12 measured cases on GaN and SiC, ten of this method's conduction edges were within about 0.8 eV, as often high as low. MgO's was about 3 eV too low, and that of an oxide of Al and Ti 1.5 eV too high. So a change in the barrier for electrons between insulators was no better than predicting none. Where our DFT code holds a lanthanide's 4f shell in the core, it uses pslibrary's PAW files with an added f projector. That projector was set by agreement with VASP, so a repeat in VASP isn't wholly independent.", "caveats": ["The learned potential treated Dy as Y. DFT has Dy with its 4f shell in the core, so the edges leave out any 4f levels.", "By our own rule, a cell is partly crystallised if its cations' strongest Bragg peak is over half a perfect crystal's. Glassy ones have 0.15 to 0.4 of it, and some lie between.", "The hybrid's gaps of these glasses can miss those of real films by about 2 eV either way. Silica's is 9.9 eV against a measured 8.9 (Afanas'ev and Stesmans, 2000), and MgO's barriers on GaN are 2.3 eV for holes and 0.1 for electrons, against a measured 1.2 and 2.8 (Supardan and colleagues, 2019)."], "quench_ps": 13.8, "partly_crystallised": false, "density_g_cm3": 8.207, "optical_permittivity_zz": 4.751, "gap_ev": {"r2scan": 2.355, "hse06": 3.034, "dielectric_dependent_pbe0": 3.467, "dielectric_dependent_pbe0_with_vibrations": 3.449}, "cations": {"Dy": {"anions_around": 5.535, "median_bond_angstrom": 2.295}}, "largest_force_left_ev_angstrom": 0.04, "structure_from_learned_potential": {"lattice_angstrom": [[11.717, 0.0, 0.0], [0.0, 11.717, 0.0], [0.0, 0.0, 11.717]], "sites_fractional": [["Dy", 0.5057, 0.5447, 0.3644], ["Dy", 0.3093, 0.0811, 0.7629], ["Dy", 0.4404, 0.4182, 0.1182], ["Dy", 0.2384, 0.5671, 0.8804], ["Dy", 0.1041, 0.8705, 0.9758], ["O", 0.2188, 0.937, 0.8455], ["O", 0.986, 0.1567, 0.8548], ["Dy", 0.3531, 0.0548, 0.122], ["O", 0.1193, 0.4428, 0.961], ["O", 0.3383, 0.2579, 0.1396], ["O", 0.7468, 0.6819, 0.772], ["N", 0.9318, 0.0046, 0.6134], ["O", 0.073, 0.484, 0.708], ["Dy", 0.1731, 0.2676, 0.0493], ["O", 0.2663, 0.7154, 0.7622], ["N", 0.1843, 0.8256, 0.2904], ["O", 0.5484, 0.6243, 0.1109], ["O", 0.3414, 0.5292, 0.4564], ["Dy", 0.3436, 0.638, 0.6103], ["N", 0.7448, 0.1582, 0.9545], ["Dy", 0.564, 0.076, 0.6272], ["O", 0.506, 0.7149, 0.8532], ["Dy", 0.0731, 0.9736, 0.2488], ["O", 0.5262, 0.6941, 0.5932], ["Dy", 0.8095, 0.0025, 0.4587], ["N", 0.8204, 0.493, 0.5906], ["Dy", 0.3831, 0.3641, 0.5513], ["Dy", 0.6389, 0.5457, 0.6385], ["O", 0.5481, 0.0961, 0.1287], ["O", 0.2551, 0.2415, 0.8653], ["Dy", 0.8073, 0.9321, 0.2054], ["O", 0.6924, 0.8644, 0.0593], ["O", 0.2236, 0.7702, 0.5329], ["Dy", 0.7225, 0.3094, 0.5286], ["N", 0.5671, 0.4241, 0.511], ["Dy", 0.1428, 0.8348, 0.692], ["Dy", 0.8499, 0.5282, 0.3983], ["Dy", 0.4194, 0.3534, 0.8164], ["O", 0.9772, 0.2874, 0.0683], ["N", 0.6399, 0.3938, 0.0241], ["Dy", 0.2972, 0.7262, 0.175], ["O", 0.8883, 0.3338, 0.4316], ["O", 0.8937, 0.4216, 0.8601], ["Dy", 0.042, 0.4071, 0.5422], ["Dy", 0.8599, 0.8391, 0.6737], ["Dy", 0.8406, 0.0922, 0.7627], ["Dy", 0.7288, 0.3283, 0.8615], ["O", 0.7107, 0.2116, 0.6937], ["Dy", 0.2005, 0.4869, 0.3331], ["N", 0.0378, 0.5575, 0.4041], ["N", 0.338, 0.4672, 0.7032], ["Dy", 0.0771, 0.0995, 0.5493], ["O", 0.337, 0.5406, 0.2177], ["O", 0.9949, 0.728, 0.6126], ["O", 0.4106, 0.8714, 0.0835], ["N", 0.9273, 0.8871, 0.3521], ["O", 0.4438, 0.7575, 0.3305], ["Dy", 0.3207, 0.8935, 0.4194], ["Dy", 0.6257, 0.0092, 0.948], ["Dy", 0.6028, 0.8224, 0.7368], ["N", 0.2227, 0.724, 0.001], ["N", 0.7546, 0.9271, 0.8266], ["O", 0.9412, 0.9099, 0.0666], ["O", 0.5679, 0.4083, 0.2529], ["O", 0.4841, 0.963, 0.4938], ["Dy", 0.9295, 0.1132, 0.0265], ["Dy", 0.8254, 0.7891, 0.9455], ["Dy", 0.5592, 0.8014, 0.1742], ["Dy", 0.3649, 0.8226, 0.8985], ["O", 0.1328, 0.3433, 0.228], ["N", 0.151, 0.075, 0.094], ["O", 0.2215, 0.0038, 0.6112], ["Dy", 0.2365, 0.2094, 0.3135], ["N", 0.8364, 0.1253, 0.2069], ["N", 0.3479, 0.0555, 0.3076], ["O", 0.4274, 0.2085, 0.6683], ["O", 0.7996, 0.6087, 0.0181], ["N", 0.7032, 0.8966, 0.5793], ["Dy", 0.0572, 0.7479, 0.4268], ["Dy", 0.5913, 0.5735, 0.9289], ["Dy", 0.6027, 0.8036, 0.4494], ["Dy", 0.6994, 0.5219, 0.1645], ["N", 0.4825, 0.9791, 0.7995], ["O", 0.053, 0.2523, 0.6395], ["O", 0.8621, 0.444, 0.2152], ["O", 0.216, 0.3328, 0.4542], ["N", 0.6499, 0.9151, 0.3063], ["O", 0.6826, 0.6281, 0.3443], ["Dy", 0.6819, 0.226, 0.1227], ["Dy", 0.9147, 0.5757, 0.7298], ["O", 0.9903, 0.794, 0.8408], ["Dy", 0.9454, 0.4678, 0.035], ["Dy", 0.0668, 0.3211, 0.8091], ["Dy", 0.5435, 0.0645, 0.3347], ["Dy", 0.9517, 0.2715, 0.2649], ["O", 0.073, 0.1314, 0.3617], ["O", 0.6577, 0.1415, 0.4656], ["O", 0.3993, 0.4866, 0.948], ["O", 0.5959, 0.4433, 0.7879]]}, "structure_after_r2scan": {"lattice_angstrom": [[11.519, 0.037, 0.149], [0.037, 11.457, 0.033], [0.149, 0.033, 12.037]], "sites_fractional": [["Dy", 0.5007, 0.5404, 0.3624], ["Dy", 0.3117, 0.0847, 0.7672], ["Dy", 0.4412, 0.4201, 0.114], ["Dy", 0.2426, 0.5693, 0.8817], ["Dy", 0.1071, 0.8755, 0.9768], ["O", 0.2214, 0.9386, 0.847], ["O", 0.0001, 0.1533, 0.8623], ["Dy", 0.3581, 0.0544, 0.124], ["O", 0.1184, 0.4433, 0.9567], ["O", 0.3375, 0.2565, 0.1379], ["O", 0.7436, 0.6799, 0.7794], ["N", 0.9391, 0.0046, 0.6056], ["O", 0.0736, 0.4816, 0.7012], ["Dy", 0.1742, 0.2655, 0.0472], ["O", 0.2653, 0.7193, 0.7619], ["N", 0.1857, 0.8156, 0.292], ["O", 0.5428, 0.6262, 0.1066], ["O", 0.3341, 0.5253, 0.4609], ["Dy", 0.3393, 0.641, 0.6109], ["N", 0.75, 0.1592, 0.9575], ["Dy", 0.5708, 0.0728, 0.6252], ["O", 0.5024, 0.7074, 0.8471], ["Dy", 0.0742, 0.9669, 0.2487], ["O", 0.5232, 0.6979, 0.5934], ["Dy", 0.8187, 0.0027, 0.4564], ["N", 0.822, 0.4956, 0.5902], ["Dy", 0.3786, 0.361, 0.5557], ["Dy", 0.6318, 0.5445, 0.6406], ["O", 0.5504, 0.0948, 0.1255], ["O", 0.2567, 0.2457, 0.8641], ["Dy", 0.8063, 0.9289, 0.2049], ["O", 0.6912, 0.8669, 0.056], ["O", 0.2213, 0.78, 0.5358], ["Dy", 0.7232, 0.3083, 0.5353], ["N", 0.5653, 0.4237, 0.5122], ["Dy", 0.1407, 0.8446, 0.6963], ["Dy", 0.8441, 0.5274, 0.3923], ["Dy", 0.4261, 0.3535, 0.8145], ["O", 0.9777, 0.287, 0.0716], ["N", 0.6443, 0.3969, 0.0231], ["Dy", 0.2981, 0.7197, 0.1707], ["O", 0.8808, 0.3329, 0.4262], ["O", 0.8972, 0.4218, 0.861], ["Dy", 0.0217, 0.4085, 0.5456], ["Dy", 0.8584, 0.8453, 0.6751], ["Dy", 0.8611, 0.1041, 0.756], ["Dy", 0.7324, 0.3276, 0.8647], ["O", 0.7128, 0.2097, 0.6964], ["Dy", 0.196, 0.4841, 0.3407], ["N", 0.0318, 0.5589, 0.4065], ["N", 0.3439, 0.4677, 0.7032], ["Dy", 0.0827, 0.1145, 0.5467], ["O", 0.3375, 0.5356, 0.2252], ["O", 0.9952, 0.7265, 0.6198], ["O", 0.4095, 0.8685, 0.0815], ["N", 0.9241, 0.8789, 0.3482], ["O", 0.4457, 0.7503, 0.3306], ["Dy", 0.3259, 0.8831, 0.4102], ["Dy", 0.6282, 0.0106, 0.944], ["Dy", 0.6012, 0.8209, 0.7357], ["N", 0.2216, 0.721, 0.0031], ["N", 0.759, 0.9324, 0.8221], ["O", 0.938, 0.9066, 0.0634], ["O", 0.5674, 0.4036, 0.2486], ["O", 0.4854, 0.9644, 0.4896], ["Dy", 0.9304, 0.1103, 0.0271], ["Dy", 0.8295, 0.7944, 0.9427], ["Dy", 0.5574, 0.8046, 0.1742], ["Dy", 0.3674, 0.8234, 0.9], ["O", 0.1322, 0.3434, 0.2289], ["N", 0.1517, 0.0688, 0.0931], ["O", 0.2156, 0.0198, 0.6263], ["Dy", 0.235, 0.2081, 0.3112], ["N", 0.8352, 0.1226, 0.2065], ["N", 0.35, 0.0508, 0.3041], ["O", 0.4322, 0.2089, 0.6686], ["O", 0.7974, 0.6122, 0.0171], ["N", 0.7044, 0.8954, 0.5762], ["Dy", 0.0547, 0.7493, 0.4354], ["Dy", 0.6064, 0.5788, 0.9283], ["Dy", 0.6061, 0.8025, 0.4471], ["Dy", 0.6973, 0.5253, 0.1631], ["N", 0.4854, 0.9773, 0.8009], ["O", 0.0083, 0.2491, 0.6486], ["O", 0.8619, 0.4466, 0.2141], ["O", 0.2034, 0.3196, 0.4619], ["N", 0.6456, 0.917, 0.3042], ["O", 0.6787, 0.6275, 0.3373], ["Dy", 0.6821, 0.2266, 0.1225], ["Dy", 0.9143, 0.5793, 0.7293], ["O", 0.9957, 0.8027, 0.8406], ["Dy", 0.9443, 0.4683, 0.0322], ["Dy", 0.0722, 0.3238, 0.8078], ["Dy", 0.5457, 0.0707, 0.3397], ["Dy", 0.9496, 0.2719, 0.2623], ["O", 0.0713, 0.124, 0.3603], ["O", 0.6638, 0.1402, 0.469], ["O", 0.3969, 0.481, 0.9479], ["O", 0.6009, 0.4442, 0.7907]]}, "run_times": ["r²SCAN and HSE06 on the channel's crystal in our DFT code (4 atoms): 11 s on 16 vCPUs (Intel Xeon).", "melt, quench and vibrations of the glass with PET-MAD, 6 runs (99 atoms): 1,450 to 2,124 s each on 4 vCPUs (AMD EPYC).", "r²SCAN relaxation of the glass in our DFT code, 6 runs (99 atoms): 302 to 860 s each on 16 vCPUs (Intel Xeon).", "levels of the glass in our DFT code, once with HSE06 and twice with dielectric-dependent PBE0, 6 runs (99 atoms): 347 to 723 s each on 16 vCPUs (Intel Xeon).", "melt and quench of the insulator on the channel with PET-MAD, 10 runs (282 atoms): 694 to 2,727 s each on 16 vCPUs (AMD EPYC, Intel Xeon).", "r²SCAN relaxation of the stack in our DFT code, 10 runs (372 atoms): 492 to 1,086 s each on 16 vCPUs (Intel Xeon)."]}